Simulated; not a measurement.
{"step": "CNH* → NH* + C*", "face": "tetragonal MoSi₂(112)", "about": "Part of a network of reactions for the thermal atomic layer deposition of MoSi2 on itself. The slab was cut from the crystal at rev-vdW-DF2's lattice (a = 3.215, c = 7.867 Å), and is 8.3 Å thick, with its lowest 57% of atoms held and Si outermost. In rev-vdW-DF2 it had the lowest surface energy of 19 endings of 9 low-index faces that aren't polar, each in its smallest cell, at chemical potentials midway between those of the film's equilibria with its two neighbouring solids. In rev-vdW-DF2's tests of this slab with Cl, CO and an adatom, a finer k-mesh than the energies' moved an energy of adsorption by up to 0.02 eV (1.8%), a wider cell (where the site was the same) by 0.03 eV (2.3%), and more held layers by 0.09 eV (7.4%), where the percentages are of those energies' mean size. Its outer atoms shift off their symmetric places, in patterns that lie within 0.02 eV a cell of one another. The film is taken to be this form of the crystal, though it may grow in another, or be amorphous.", "method": "Plane-wave PAW DFT in our DFT code. rev-vdW-DF2 made the structures and vibrations, from starts that learned potentials proposed, and r²SCAN+rVV10, optB88-vdW and RPBE are single points on those structures. optB88-vdW is close kin to rev-vdW-DF2, so their agreement shows little, and RPBE has no dispersion, so it binds large fragments too weakly. A star marks what is adsorbed. Each fragment is alone in its cell on a clean face, where a film that grows is crowded and rough. Energies are electronic, with no zero-point energy unless they say so. The slab is Mo24Si60, with its lowest 48 atoms held, in a cell of 1.24 nm² by 22.5 Å, with a dipole correction. Its k-mesh is 2×2 shifted for structures and 3×3 for energies, which are extrapolated from a Gaussian smearing of 0.2 eV. Each energy had a search for lower electronic states. rev-vdW-DF2's also tested for a magnet, and the other methods have spin only where it found one. Wavenumbers are with the slab held still, so by the reduced mass the stretch of a bond to one of its atoms is too low, by up to about half where that atom is much the lighter. Reactants and products are each at their lowest found, and apart, from runs that aren't among those timed here. Atoms count as bonded within 1.22 times the sum of their covalent radii plus 0.1 Å, and hollows of different stacking aren't told apart.", "search": "The learned potential PET-MAD began 18 scans and 40 guesses with the bonds half made, and refined the lowest, which it also tried at 24 other places. Another learned potential climbed from 32 copies of the lowest tops. DFT tried 2 of the lowest paths, and a lower one may exist. Moves between sites and conformers are taken to be faster than the step. One calculator jumped between all these structures, which is the likely cause of any warning on its trajectory's energy.", "known_errors": ["Against 15 barriers of small molecules on Ru, Rh, Ir and NiAl, derived from measurements (three are those of functionals that match molecular beams, one of them RPBE), the mean absolute error was 0.41 eV (46% of the mean size) in rev-vdW-DF2, 0.50 (55%) in r²SCAN+rVV10, 0.35 (39%) in optB88-vdW and 0.16 (18%) in RPBE. On average rev-vdW-DF2 put the 7 from the gas 0.56 eV (77%) too low, the 5 splittings on the surface 0.29 eV (31%) too low and the 3 recombinations 0.28 eV (22%) too high. In rev-vdW-DF2, 29 differences between them of over 0.2 eV (0.87 on average) were 58% off, and 86% had the right sign. So rev-vdW-DF2 missed our pass mark (0.2 eV and 25%, with differences under 50% off and 85% right in sign). RPBE met it. Trends between faces are barely tested. No measured case had a halogen, a precursor or a large ligand, or was on Mo or a silicide.", "A random 162 steps were searched again on PET-MAD alone, about three times as hard and from another seed. In rev-vdW-DF2 its top was over 0.1 eV lower (about 14% of a typical barrier) in 24, and that much higher in 11. Only 10 of the lower ones were converged saddles that lead to the products, and those were at most 0.5 eV lower.", "As a test of the program alone, VASP made r²SCAN+rVV10 single points on the same structures for 1099 steps of smaller fragments without spin. Its barriers differed from our DFT code's by a mean 0.004 eV (0.6% of their mean size), and by at most 0.03."], "outcome": "The top is a saddle that was converged on DFT's forces, with a negative curvature along its mode. DFT relaxations from its two sides gave the structures before and after it. Those could stop at 0.05 eV/Å, so either may be a shelf and no true minimum.", "top_above_the_reactants_eV": {"rev-vdW-DF2": 1.03, "r²SCAN+rVV10": 1.02, "optB88-vdW": 0.98, "RPBE": 1.01, "range": "0.05 eV, 5% of their mean size (0.05 eV without RPBE)"}, "reaction_energy_eV": {"rev-vdW-DF2": -0.25, "r²SCAN+rVV10": -0.24, "optB88-vdW": -0.34, "RPBE": -0.2, "range": "0.14 eV, 54% of their mean size (0.10 eV without RPBE)", "signs": "agree"}, "rates": {"about": "By transition-state theory, at kT/h over the highest in free energy of the top and the two sides, with no tunnelling, diffusion or count of equivalent paths. Where two fragments meet, a constant is per site, and is to be multiplied by both coverages. The adsorbate's atoms vibrate harmonically on a rigid slab, with imaginary modes and those under 50 cm⁻¹ raised to that, which understates the entropy of what is loosely bound.", "°C": [200, 300, 400], "forward": {"rev-vdW-DF2_zero_point_change_to_the_top_eV": -0.09, "rev-vdW-DF2_prefactor_over_the_top_at_300_°C_per_s": "1.7e+13", "log10_rate_constant_per_s": {"rev-vdW-DF2": [3.1, 4.9, 6.2], "r²SCAN+rVV10": [3.2, 5.0, 6.3], "optB88-vdW": [3.6, 5.4, 6.6], "RPBE": [3.3, 5.1, 6.4], "range": [0.5, 0.5, 0.4], "range_without_RPBE": [0.5, 0.5, 0.4]}}, "backward": {"rev-vdW-DF2_zero_point_change_to_the_top_eV": -0.06, "rev-vdW-DF2_prefactor_over_the_top_at_300_°C_per_s": "1.5e+13", "log10_rate_constant_per_s": {"rev-vdW-DF2": [0.1, 2.4, 4.1], "r²SCAN+rVV10": [0.3, 2.6, 4.2], "optB88-vdW": [-0.3, 2.1, 3.8], "RPBE": [0.9, 3.1, 4.6], "range": [1.2, 1.0, 0.8], "range_without_RPBE": [0.6, 0.5, 0.4]}}}, "in_rev-vdW-DF2": {"apart": {"CNH*": "C to 1 Mo and 2 Si; N to 1 Mo and 1 Si", "C*": "C to 1 Mo and 2 Si", "NH*": "N to 1 Mo and 2 Si"}, "along_the_path": {"before": {"eV_against_the_top_on_the_structures_mesh": -1.02, "parting_C1–N2_Å": 1.43, "bonded": "C to 1 Mo and 2 Si; N to 1 Mo and 1 Si"}, "top": {"eV_against_the_top_on_the_structures_mesh": 0.0, "parting_C1–N2_Å": 2.18, "bonded": "C to 1 Mo and 2 Si; N to 1 Mo and 1 Si"}, "after": {"eV_against_the_top_on_the_structures_mesh": -0.05, "parting_C1–N2_Å": 2.56, "bonded": "C to 1 Mo and 2 Si; N to 1 Mo and 1 Si"}}, "at_the_top": {"bonds_to_the_slab_Å": {"C1–Si(s)": [1.78, 1.83], "C1–Mo(s)": [2.27], "N2–Si(s)": [1.69], "N2–Mo(s)": [2.28]}, "own_bonds_Å": {"N2–H3": 1.02}, "bader_charge_e": -2.83, "bader_charges_e": {"C1": -1.74, "N2": -1.48, "H3": 0.39}, "work_function_eV": {"clean": 4.58, "with_it": 4.58}, "d_band_centre_of_the_bonded_atoms_when_clean_eV": -0.28, "largest_move_of_a_slab_atom_Å": 0.43, "wavenumbers_cm-1": "160i 259 286 440 509 683 802 817 3446", "structure_Å": "C1 0.00 0.00 0.61; N2 -2.02 -0.76 0.95; H3 -2.47 -0.09 1.57; Mo(s) -1.46 -0.01 -1.13; Si(s) 1.08 -1.03 -0.37; Si(s) 0.08 1.77 0.16; Si(s) -2.78 -1.96 0.03"}}, "doubts": ["Some of these results are doubtful; see the notes after them."], "notes_on_the_results": {"doubts": ["C* moves distant atoms of the slab by up to 0.43 Å, so its energy may include a change of the face itself."]}, "run_times": ["a search for a fragment's poses with the learned potential PET-MAD (87 atoms): 166 s on 16 vCPUs (AMD EPYC).", "a search for a step's saddles with the learned potential PET-MAD (87 atoms): 1,494 s on 16 vCPUs (AMD EPYC).", "rev-vdW-DF2 search for a saddle and its ends in our DFT code, with the learned potential PET-MAD choosing the steps (87 atoms): 443 s on 16 vCPUs (AMD EPYC).", "rev-vdW-DF2 relaxation of a slab in our DFT code (84 atoms): 23 s on 16 vCPUs (AMD EPYC).", "rev-vdW-DF2 single point on a slab in our DFT code, with a search for lower electronic states, 3 runs (84 to 87 atoms): 14 to 293 s each on 16 vCPUs (AMD EPYC, Intel Xeon).", "r²SCAN+rVV10 single point on a slab in our DFT code, with a search for lower electronic states, 2 runs (84 to 87 atoms): 67 to 134 s each on 16 vCPUs (AMD EPYC).", "optB88-vdW single point on a slab in our DFT code, with a search for lower electronic states, 2 runs (84 to 87 atoms): 36 to 44 s each on 16 vCPUs (AMD EPYC).", "RPBE single point on a slab in our DFT code, with a search for lower electronic states, 2 runs (84 to 87 atoms): 15 to 44 s each on 16 vCPUs (AMD EPYC).", "searches for saddles and their ends with a learned potential, and not DFT (87 atoms): 27 s on one shared H100.", "rev-vdW-DF2 force constants of an adsorbate by finite differences in our DFT code (87 atoms): 263 s on 16 vCPUs (AMD EPYC)."]}